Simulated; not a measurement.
{"material": "amorphous Zr₀.₉Er₀.₁O₁.₆₇N₀.₁₉ on GaN", "family": "amorphous insulators on GaN and silicon carbide", "design": {"channel": "GaN", "host": "Zr", "guest": "Er", "share": 0.1, "nitrogen": 0.1}, "what": "one periodic stack of amorphous Zr₀.₉Er₀.₁O₁.₆₇N₀.₁₉ and GaN(0001), with two interfaces", "formula": "Er4Ga120Zr34H18N128O71", "method": "Quenched from the melt with the learned potential PET-MAD, and partly relaxed in r²SCAN (our DFT code) with the channel's inner planes held. The barriers use this stack's line-up, HSE06 edges for the channel, and dielectric-dependent PBE0 edges for the vibrating glass. The channel is two mirrored halves, whose backs are capped with hydrogen and face each other across a gap.", "check_against_measurements": {"summary": "Barriers for holes were compared with 18 photoemission values from three groups, mostly of simple oxides on GaN. A change of insulator within one group's values was 0.63 eV off, against 1.03 eV for predicting no change, but among the metal oxides alone it was hardly better than predicting no change. Barriers for electrons failed the same check (1.6 eV off, no better than no change), and oxynitrides, the interface's own dipole and the other properties are unchecked.", "properties": {"barrier for holes": {"bar": "missed, with an error in a change of 0.63 eV, where 0.5 was allowed and predicting no change gives 1.03", "least_change_taken_as_resolved": "0.65 eV"}}, "failed": {"barrier for electrons": "an error in a change of 1.63 eV, against a bar of 0.50 and 1.60 for predicting no change"}}, "known_limit": "Against 12 measured cases on GaN and SiC, ten of this method's conduction edges were within about 0.8 eV, as often high as low. MgO's was about 3 eV too low, and that of an oxide of Al and Ti 1.5 eV too high. So a change in the barrier for electrons between insulators was no better than predicting none. Where our DFT code holds a lanthanide's 4f shell in the core, it uses pslibrary's PAW files with an added f projector. That projector was set by agreement with VASP, so a repeat in VASP isn't wholly independent.", "caveats": ["The learned potential treated Er as Y. DFT has Er with its 4f shell in the core, so the edges leave out any 4f levels.", "By our own rule, a cell is partly crystallised if its cations' strongest Bragg peak is over half a perfect crystal's. Glassy ones have 0.15 to 0.4 of it, and some lie between.", "The hybrid's gaps of these glasses can miss those of real films by about 2 eV either way. Silica's is 9.9 eV against a measured 8.9 (Afanas'ev and Stesmans, 2000), and MgO's barriers on GaN are 2.3 eV for holes and 0.1 for electrons, against a measured 1.2 and 2.8 (Supardan and colleagues, 2019)."], "against_photoemission": "This very pair wasn't compared. In the check's ZrO₂ on GaN, the insulator's conduction edge over the channel's valence edge is 0.32 eV below one group's measured value, and the barrier for holes is 0.75 eV above one group's measured value. Nitrogen moves the valence edge, and this design may miss by another amount.", "quench_ps": 13.8, "partly_crystallised": false, "strongest_bragg_peak_of_the_cations": 0.297, "barriers_ev": {"electrons": 0.863, "holes": 0.581}, "r2scan_gap_at_one_k_point_ev": 1.809, "largest_force_left_ev_angstrom": 0.531, "structure_from_learned_potential": {"lattice_angstrom": [[9.567, 5.524, 0.0], [-9.567, 5.524, 0.0], [0.0, 0.0, 45.328]], "sites_fractional": [["Ga", 0.9987, 0.5009, 0.6153], ["Ga", 0.1632, 0.8292, 0.6214], ["Ga", 0.9939, 0.9959, 0.6193], ["Ga", 0.1693, 0.3312, 0.6165], ["Ga", 0.3315, 0.6669, 0.6206], ["Ga", 0.3273, 0.1616, 0.6203], ["Ga", 0.4971, 0.4946, 0.6191], ["Ga", 0.6636, 0.8293, 0.6201], ["Ga", 0.5006, 0.9997, 0.6216], ["Ga", 0.6629, 0.33, 0.6171], ["Ga", 0.8334, 0.6603, 0.6219], ["Ga", 0.8267, 0.1621, 0.6147], ["N", 0.1677, 0.6683, 0.6044], ["N", 0.3315, 0.9967, 0.6069], ["N", 0.1622, 0.1606, 0.6044], ["N", 0.3346, 0.5018, 0.6048], ["N", 0.4996, 0.8336, 0.6055], ["N", 0.4916, 0.3275, 0.6047], ["N", 0.6667, 0.6624, 0.6067], ["N", 0.8286, 0.9937, 0.6043], ["N", 0.6592, 0.1626, 0.6036], ["N", 0.83, 0.4974, 0.6037], ["N", 0.9968, 0.8285, 0.6061], ["N", 0.0001, 0.3316, 0.6042], ["Ga", 0.1681, 0.6683, 0.5617], ["Ga", 0.3334, 0.9994, 0.563], ["Ga", 0.1663, 0.1652, 0.5616], ["Ga", 0.3343, 0.5014, 0.5618], ["Ga", 0.5002, 0.834, 0.5625], ["Ga", 0.498, 0.3323, 0.5618], ["Ga", 0.6674, 0.6663, 0.5627], ["Ga", 0.8328, 0.998, 0.5614], ["Ga", 0.6642, 0.1655, 0.5611], ["Ga", 0.8325, 0.5004, 0.5612], ["Ga", 0.9997, 0.832, 0.5627], ["Ga", 0.0005, 0.3334, 0.561], ["N", 0.0, 0.5, 0.5476], ["N", 0.1667, 0.8333, 0.5476], ["N", 0.0, 0.0, 0.5476], ["N", 0.1667, 0.3333, 0.5476], ["N", 0.3333, 0.6667, 0.5476], ["N", 0.3333, 0.1667, 0.5476], ["N", 0.5, 0.5, 0.5476], ["N", 0.6667, 0.8333, 0.5476], ["N", 0.5, 0.0, 0.5476], ["N", 0.6667, 0.3333, 0.5476], ["N", 0.8333, 0.6667, 0.5476], ["N", 0.8333, 0.1667, 0.5476], ["Ga", 0.0, 0.5, 0.5044], ["Ga", 0.1667, 0.8333, 0.5044], ["Ga", 0.0, 0.0, 0.5044], ["Ga", 0.1667, 0.3333, 0.5044], ["Ga", 0.3333, 0.6667, 0.5044], ["Ga", 0.3333, 0.1667, 0.5044], ["Ga", 0.5, 0.5, 0.5044], ["Ga", 0.6667, 0.8333, 0.5044], ["Ga", 0.5, 0.0, 0.5044], ["Ga", 0.6667, 0.3333, 0.5044], ["Ga", 0.8333, 0.6667, 0.5044], ["Ga", 0.8333, 0.1667, 0.5044], ["N", 0.1667, 0.6667, 0.4903], ["N", 0.3333, 1.0, 0.4903], ["N", 0.1667, 0.1667, 0.4903], ["N", 0.3333, 0.5, 0.4903], ["N", 0.5, 0.8333, 0.4903], ["N", 0.5, 0.3333, 0.4903], ["N", 0.6667, 0.6667, 0.4903], ["N", 0.8333, 1.0, 0.4903], ["N", 0.6667, 0.1667, 0.4903], ["N", 0.8333, 0.5, 0.4903], ["N", 0.0, 0.8333, 0.4903], ["N", 1.0, 0.3333, 0.4903], ["Ga", 0.1667, 0.6667, 0.4471], ["Ga", 0.3333, 1.0, 0.4471], ["Ga", 0.1667, 0.1667, 0.4471], ["Ga", 0.3333, 0.5, 0.4471], ["Ga", 0.5, 0.8333, 0.4471], ["Ga", 0.5, 0.3333, 0.4471], ["Ga", 0.6667, 0.6667, 0.4471], ["Ga", 0.8333, 1.0, 0.4471], ["Ga", 0.6667, 0.1667, 0.4471], ["Ga", 0.8333, 0.5, 0.4471], ["Ga", 0.0, 0.8333, 0.4471], ["Ga", 1.0, 0.3333, 0.4471], ["N", 0.0, 0.5, 0.433], ["N", 0.1667, 0.8333, 0.433], ["N", 0.0, 0.0, 0.433], ["N", 0.1667, 0.3333, 0.433], ["N", 0.3333, 0.6667, 0.433], ["N", 0.3333, 0.1667, 0.433], ["N", 0.5, 0.5, 0.433], ["N", 0.6667, 0.8333, 0.433], ["N", 0.5, 0.0, 0.433], ["N", 0.6667, 0.3333, 0.433], ["N", 0.8333, 0.6667, 0.433], ["N", 0.8333, 0.1667, 0.433], ["Ga", 0.0, 0.5, 0.3898], ["Ga", 0.1667, 0.8333, 0.3898], ["Ga", 0.0, 0.0, 0.3898], ["Ga", 0.1667, 0.3333, 0.3898], ["Ga", 0.3333, 0.6667, 0.3898], ["Ga", 0.3333, 0.1667, 0.3898], ["Ga", 0.5, 0.5, 0.3898], ["Ga", 0.6667, 0.8333, 0.3898], ["Ga", 0.5, 0.0, 0.3898], ["Ga", 0.6667, 0.3333, 0.3898], ["Ga", 0.8333, 0.6667, 0.3898], ["Ga", 0.8333, 0.1667, 0.3898], ["N", 0.1667, 0.6667, 0.3757], ["N", 0.3333, 1.0, 0.3757], ["N", 0.1667, 0.1667, 0.3757], ["N", 0.3333, 0.5, 0.3757], ["N", 0.5, 0.8333, 0.3757], ["N", 0.5, 0.3333, 0.3757], ["N", 0.6667, 0.6667, 0.3757], ["N", 0.8333, 1.0, 0.3757], ["N", 0.6667, 0.1667, 0.3757], ["N", 0.8333, 0.5, 0.3757], ["N", 0.0, 0.8333, 0.3757], ["N", 1.0, 0.3333, 0.3757], ["H", 0.3333, 1.0, 0.3532], ["H", 0.1667, 0.1667, 0.3532], ["H", 0.3333, 0.5, 0.3532], ["H", 0.5, 0.8333, 0.3532], ["H", 0.6667, 0.6667, 0.3532], ["H", 0.6667, 0.1667, 0.3532], ["H", 0.8333, 0.5, 0.3532], ["H", 0.0, 0.8333, 0.3532], ["H", 1.0, 0.3333, 0.3532], ["Ga", 0.0045, 0.5064, 0.9998], ["Ga", 0.1747, 0.8392, 0.0005], ["Ga", 0.0152, 0.0065, 0.9986], ["Ga", 0.1731, 0.3373, 0.0011], ["Ga", 0.3361, 0.6715, 0.0001], ["Ga", 0.3426, 0.1711, 0.9979], ["Ga", 0.5058, 0.5075, 0.0001], ["Ga", 0.6751, 0.8383, 0.0001], ["Ga", 0.5046, 0.0056, 0.0005], ["Ga", 0.672, 0.3433, 0.9992], ["Ga", 0.8434, 0.6753, 0.0018], ["Ga", 0.8392, 0.171, 0.0076], ["N", 0.1712, 0.6709, 0.0147], ["N", 0.3408, 0.0058, 0.0146], ["N", 0.1771, 0.1723, 0.014], ["N", 0.3386, 0.5066, 0.0139], ["N", 0.5071, 0.8386, 0.0136], ["N", 0.5043, 0.3385, 0.0137], ["N", 0.6732, 0.6737, 0.0149], ["N", 0.8437, 0.005, 0.0137], ["N", 0.6724, 0.1747, 0.0138], ["N", 0.8379, 0.5037, 0.0145], ["N", 0.0095, 0.8405, 0.015], ["N", 0.0048, 0.3393, 0.0147], ["Ga", 0.1674, 0.6677, 0.0573], ["Ga", 0.3337, 0.0009, 0.0572], ["Ga", 0.1685, 0.1668, 0.0569], ["Ga", 0.3347, 0.5014, 0.0571], ["Ga", 0.5007, 0.8337, 0.057], ["Ga", 0.4997, 0.3334, 0.0568], ["Ga", 0.6672, 0.6671, 0.0575], ["Ga", 0.8349, 0.9986, 0.0578], ["Ga", 0.6656, 0.1679, 0.0579], ["Ga", 0.8338, 0.5002, 0.0573], ["Ga", 0.0016, 0.8343, 0.0575], ["Ga", 0.0024, 0.3362, 0.0582], ["N", 0.0, 0.5, 0.0714], ["N", 0.1667, 0.8333, 0.0714], ["N", 0.0, 0.0, 0.0714], ["N", 0.1667, 0.3333, 0.0714], ["N", 0.3333, 0.6667, 0.0714], ["N", 0.3333, 0.1667, 0.0714], ["N", 0.5, 0.5, 0.0714], ["N", 0.6667, 0.8333, 0.0714], ["N", 0.5, 0.0, 0.0714], ["N", 0.6667, 0.3333, 0.0714], ["N", 0.8333, 0.6667, 0.0714], ["N", 0.8333, 0.1667, 0.0714], ["Ga", 0.0, 0.5, 0.1146], ["Ga", 0.1667, 0.8333, 0.1146], ["Ga", 0.0, 0.0, 0.1146], ["Ga", 0.1667, 0.3333, 0.1146], ["Ga", 0.3333, 0.6667, 0.1146], ["Ga", 0.3333, 0.1667, 0.1146], ["Ga", 0.5, 0.5, 0.1146], ["Ga", 0.6667, 0.8333, 0.1146], ["Ga", 0.5, 0.0, 0.1146], ["Ga", 0.6667, 0.3333, 0.1146], ["Ga", 0.8333, 0.6667, 0.1146], ["Ga", 0.8333, 0.1667, 0.1146], ["N", 0.1667, 0.6667, 0.1287], ["N", 0.3333, 1.0, 0.1287], ["N", 0.1667, 0.1667, 0.1287], ["N", 0.3333, 0.5, 0.1287], ["N", 0.5, 0.8333, 0.1287], ["N", 0.5, 0.3333, 0.1287], ["N", 0.6667, 0.6667, 0.1287], ["N", 0.8333, 1.0, 0.1287], ["N", 0.6667, 0.1667, 0.1287], ["N", 0.8333, 0.5, 0.1287], ["N", 0.0, 0.8333, 0.1287], ["N", 1.0, 0.3333, 0.1287], ["Ga", 0.1667, 0.6667, 0.1719], ["Ga", 0.3333, 1.0, 0.1719], ["Ga", 0.1667, 0.1667, 0.1719], ["Ga", 0.3333, 0.5, 0.1719], ["Ga", 0.5, 0.8333, 0.1719], ["Ga", 0.5, 0.3333, 0.1719], ["Ga", 0.6667, 0.6667, 0.1719], ["Ga", 0.8333, 1.0, 0.1719], ["Ga", 0.6667, 0.1667, 0.1719], ["Ga", 0.8333, 0.5, 0.1719], ["Ga", 0.0, 0.8333, 0.1719], ["Ga", 1.0, 0.3333, 0.1719], ["N", 0.0, 0.5, 0.186], ["N", 0.1667, 0.8333, 0.186], ["N", 0.0, 0.0, 0.186], ["N", 0.1667, 0.3333, 0.186], ["N", 0.3333, 0.6667, 0.186], ["N", 0.3333, 0.1667, 0.186], ["N", 0.5, 0.5, 0.186], ["N", 0.6667, 0.8333, 0.186], ["N", 0.5, 0.0, 0.186], ["N", 0.6667, 0.3333, 0.186], ["N", 0.8333, 0.6667, 0.186], ["N", 0.8333, 0.1667, 0.186], ["Ga", 0.0, 0.5, 0.2292], ["Ga", 0.1667, 0.8333, 0.2292], ["Ga", 0.0, 0.0, 0.2292], ["Ga", 0.1667, 0.3333, 0.2292], ["Ga", 0.3333, 0.6667, 0.2292], ["Ga", 0.3333, 0.1667, 0.2292], ["Ga", 0.5, 0.5, 0.2292], ["Ga", 0.6667, 0.8333, 0.2292], ["Ga", 0.5, 0.0, 0.2292], ["Ga", 0.6667, 0.3333, 0.2292], ["Ga", 0.8333, 0.6667, 0.2292], ["Ga", 0.8333, 0.1667, 0.2292], ["N", 0.1667, 0.6667, 0.2433], ["N", 0.3333, 1.0, 0.2433], ["N", 0.1667, 0.1667, 0.2433], ["N", 0.3333, 0.5, 0.2433], ["N", 0.5, 0.8333, 0.2433], ["N", 0.5, 0.3333, 0.2433], ["N", 0.6667, 0.6667, 0.2433], ["N", 0.8333, 1.0, 0.2433], ["N", 0.6667, 0.1667, 0.2433], ["N", 0.8333, 0.5, 0.2433], ["N", 0.0, 0.8333, 0.2433], ["N", 1.0, 0.3333, 0.2433], ["H", 0.3333, 1.0, 0.2658], ["H", 0.1667, 0.1667, 0.2658], ["H", 0.3333, 0.5, 0.2658], ["H", 0.5, 0.8333, 0.2658], ["H", 0.6667, 0.6667, 0.2658], ["H", 0.6667, 0.1667, 0.2658], ["H", 0.8333, 0.5, 0.2658], ["H", 0.0, 0.8333, 0.2658], ["H", 1.0, 0.3333, 0.2658], ["N", 0.1575, 0.8262, 0.6647], ["Zr", 0.0128, 0.6351, 0.6872], ["N", 0.7352, 0.2825, 0.8986], ["O", 0.0784, 0.0506, 0.7741], ["O", 0.4922, 0.8009, 0.7142], ["O", 0.7707, 0.728, 0.9111], ["O", 0.5409, 0.2947, 0.845], ["O", 0.4736, 0.3222, 0.7099], ["N", 0.7642, 0.0048, 0.7928], ["O", 0.3063, 0.9987, 0.7159], ["O", 0.4707, 0.4164, 0.7945], ["O", 0.6651, 0.3554, 0.9578], ["O", 0.4489, 0.5137, 0.869], ["Zr", 0.7374, 0.4249, 0.8656], ["O", 0.5333, 0.0221, 0.96], ["Zr", 0.563, 0.1801, 0.9294], ["O", 0.6048, 0.704, 0.761], ["O", 0.6509, 0.8198, 0.6614], ["Zr", 0.9861, 0.107, 0.7372], ["O", 0.4798, 0.8422, 0.7914], ["O", 0.1121, 0.8027, 0.9088], ["Zr", 0.7693, 0.1381, 0.882], ["O", 0.7343, 0.2594, 0.779], ["O", 0.8791, 0.1094, 0.9215], ["Zr", 0.1274, 0.9838, 0.6844], ["Zr", 0.9126, 0.6153, 0.7967], ["Zr", 0.6664, 0.4641, 0.6877], ["O", 0.2119, 0.5408, 0.8444], ["O", 0.8405, 0.6317, 0.6627], ["O", 0.0204, 0.5256, 0.9599], ["O", 0.9944, 0.4493, 0.7135], ["Zr", 0.5142, 0.8435, 0.9366], ["Zr", 0.9274, 0.9545, 0.8038], ["O", 0.8573, 0.5877, 0.7185], ["Er", 0.2515, 0.7259, 0.8139], ["O", 0.6047, 0.0501, 0.7315], ["O", 0.0135, 0.8841, 0.7242], ["Zr", 0.6081, 0.8981, 0.7553], ["O", 0.7418, 0.9158, 0.8641], ["Zr", 0.3148, 0.323, 0.6876], ["N", 0.0381, 0.0029, 0.9574], ["Zr", 0.6606, 0.6967, 0.8723], ["O", 0.2172, 0.2426, 0.9022], ["Zr", 0.6124, 0.9046, 0.8283], ["O", 0.3416, 0.7909, 0.9054], ["O", 0.5063, 0.9995, 0.6639], ["Zr", 0.0248, 0.7701, 0.8683], ["Zr", 0.3472, 0.6193, 0.8808], ["O", 0.5351, 0.7249, 0.9045], ["Zr", 0.4777, 0.5938, 0.7929], ["O", 0.3611, 0.1502, 0.9576], ["Zr", 0.4052, 0.2984, 0.8766], ["O", 0.5851, 0.011, 0.9072], ["O", 0.7321, 0.4906, 0.7665], ["Zr", 0.0764, 0.1163, 0.8631], ["O", 0.5978, 0.0589, 0.85], ["O", 0.3151, 0.4846, 0.7107], ["O", 0.2315, 0.8722, 0.8524], ["O", 0.8462, 0.681, 0.9619], ["Er", 0.9948, 0.322, 0.6753], ["O", 0.7603, 0.461, 0.82], ["O", 0.4218, 0.7886, 0.8506], ["O", 0.4886, 0.4833, 0.6618], ["Zr", 0.3394, 0.837, 0.6863], ["Zr", 0.0316, 0.4512, 0.8647], ["O", 0.1604, 0.8202, 0.7832], ["Zr", 0.6864, 0.5455, 0.9386], ["O", 0.8143, 0.1632, 0.6545], ["O", 0.195, 0.8483, 0.9598], ["O", 0.1783, 0.3302, 0.6574], ["O", 0.7935, 0.9206, 0.7343], ["Zr", 0.8727, 0.9243, 0.9307], ["O", 0.804, 0.6483, 0.8585], ["Zr", 0.879, 0.2211, 0.7997], ["O", 0.5293, 0.5275, 0.96], ["Zr", 0.4978, 0.1604, 0.728], ["O", 0.1883, 0.708, 0.7165], ["O", 0.0286, 0.9685, 0.897], ["O", 0.6477, 0.6326, 0.7076], ["O", 0.9912, 0.1469, 0.8245], ["Zr", 0.8367, 0.4025, 0.7441], ["Er", 0.1847, 0.536, 0.7412], ["O", 0.8555, 0.3036, 0.8416], ["O", 0.9984, 0.2501, 0.8772], ["O", 0.9858, 0.9856, 0.66], ["Zr", 0.4092, 0.9581, 0.8752], ["O", 0.0019, 0.9173, 0.8404], ["Zr", 0.4884, 0.6576, 0.685], ["O", 0.6047, 0.7112, 0.8266], ["Zr", 0.1958, 0.0026, 0.9321], ["O", 0.002, 0.2705, 0.7637], ["O", 0.6083, 0.4408, 0.8974], ["O", 0.6952, 0.3136, 0.7126], ["Zr", 0.5783, 0.3205, 0.7969], ["O", 0.3381, 0.7005, 0.9591], ["O", 0.6479, 0.3413, 0.6563], ["O", 0.2928, 0.1516, 0.6616], ["Zr", 0.21, 0.9799, 0.7583], ["O", 0.0019, 0.5046, 0.6561], ["N", 0.417, 0.1417, 0.7689], ["Zr", 0.0891, 0.2965, 0.9223], ["O", 0.6876, 0.8613, 0.9586], ["O", 0.8949, 0.1655, 0.7091], ["Er", 0.6967, 0.0107, 0.6868], ["O", 0.1598, 0.1642, 0.7131], ["O", 0.153, 0.3324, 0.9618], ["Zr", 0.1533, 0.667, 0.9331], ["O", 0.8688, 0.7664, 0.7826], ["N", 0.1622, 0.5009, 0.9049], ["O", 0.2599, 0.2016, 0.8464], ["N", 0.394, 0.114, 0.8998], ["O", 0.0031, 0.5288, 0.7733], ["N", 0.3429, 0.6856, 0.662], ["Zr", 0.7951, 0.7273, 0.7375], ["O", 0.032, 0.6361, 0.8329], ["O", 0.9492, 0.5568, 0.8851], ["O", 0.2931, 0.5758, 0.7838]]}, "structure_after_r2scan": {"lattice_angstrom": [[9.567, 5.524, 0.0], [-9.567, 5.524, 0.0], [0.0, 0.0, 45.328]], "sites_fractional": [["Ga", 0.0014, 0.5049, 0.6167], ["Ga", 0.1667, 0.8353, 0.6212], ["Ga", 0.9968, 0.0011, 0.6181], ["Ga", 0.1727, 0.337, 0.6162], ["Ga", 0.3341, 0.6745, 0.6216], ["Ga", 0.331, 0.1685, 0.6192], ["Ga", 0.4994, 0.5016, 0.6192], ["Ga", 0.6657, 0.8356, 0.6212], ["Ga", 0.504, 0.0048, 0.6202], ["Ga", 0.6656, 0.3364, 0.6174], ["Ga", 0.8373, 0.6656, 0.6218], ["Ga", 0.8349, 0.1716, 0.6161], ["N", 0.1693, 0.6725, 0.6049], ["N", 0.3351, 0.0027, 0.6063], ["N", 0.1651, 0.1662, 0.6038], ["N", 0.3376, 0.5091, 0.6049], ["N", 0.5023, 0.8378, 0.6054], ["N", 0.4953, 0.3346, 0.6045], ["N", 0.6703, 0.6692, 0.6073], ["N", 0.83, 0.9999, 0.6048], ["N", 0.666, 0.1698, 0.6043], ["N", 0.8339, 0.5022, 0.604], ["N", 0.9996, 0.8333, 0.6057], ["N", 0.0047, 0.3385, 0.6039], ["Ga", 0.1682, 0.6684, 0.562], ["Ga", 0.3335, 0.9999, 0.5626], ["Ga", 0.1665, 0.1661, 0.5613], ["Ga", 0.3347, 0.5026, 0.5619], ["Ga", 0.5003, 0.8338, 0.5625], ["Ga", 0.4986, 0.3333, 0.5617], ["Ga", 0.6679, 0.6674, 0.563], ["Ga", 0.8323, 0.9988, 0.5617], ["Ga", 0.6654, 0.1664, 0.5615], ["Ga", 0.8334, 0.5009, 0.5615], ["Ga", 1.0, 0.8324, 0.5625], ["Ga", 0.0008, 0.3343, 0.561], ["N", 0.0, 0.5, 0.5476], ["N", 0.1667, 0.8333, 0.5476], ["N", 0.0, 0.0, 0.5476], ["N", 0.1667, 0.3333, 0.5476], ["N", 0.3333, 0.6667, 0.5476], ["N", 0.3333, 0.1667, 0.5476], ["N", 0.5, 0.5, 0.5476], ["N", 0.6667, 0.8333, 0.5476], ["N", 0.5, 0.0, 0.5476], ["N", 0.6667, 0.3333, 0.5476], ["N", 0.8333, 0.6667, 0.5476], ["N", 0.8333, 0.1667, 0.5476], ["Ga", 0.0, 0.5, 0.5044], ["Ga", 0.1667, 0.8333, 0.5044], ["Ga", 0.0, 0.0, 0.5044], ["Ga", 0.1667, 0.3333, 0.5044], ["Ga", 0.3333, 0.6667, 0.5044], ["Ga", 0.3333, 0.1667, 0.5044], ["Ga", 0.5, 0.5, 0.5044], ["Ga", 0.6667, 0.8333, 0.5044], ["Ga", 0.5, 0.0, 0.5044], ["Ga", 0.6667, 0.3333, 0.5044], ["Ga", 0.8333, 0.6667, 0.5044], ["Ga", 0.8333, 0.1667, 0.5044], ["N", 0.1667, 0.6667, 0.4903], ["N", 0.3333, 1.0, 0.4903], ["N", 0.1667, 0.1667, 0.4903], ["N", 0.3333, 0.5, 0.4903], ["N", 0.5, 0.8333, 0.4903], ["N", 0.5, 0.3333, 0.4903], ["N", 0.6667, 0.6667, 0.4903], ["N", 0.8333, 1.0, 0.4903], ["N", 0.6667, 0.1667, 0.4903], ["N", 0.8333, 0.5, 0.4903], ["N", 0.0, 0.8333, 0.4903], ["N", 1.0, 0.3333, 0.4903], ["Ga", 0.1667, 0.6667, 0.4471], ["Ga", 0.3333, 1.0, 0.4471], ["Ga", 0.1667, 0.1667, 0.4471], ["Ga", 0.3333, 0.5, 0.4471], ["Ga", 0.5, 0.8333, 0.4471], ["Ga", 0.5, 0.3333, 0.4471], ["Ga", 0.6667, 0.6667, 0.4471], ["Ga", 0.8333, 1.0, 0.4471], ["Ga", 0.6667, 0.1667, 0.4471], ["Ga", 0.8333, 0.5, 0.4471], ["Ga", 0.0, 0.8333, 0.4471], ["Ga", 1.0, 0.3333, 0.4471], ["N", 0.0, 0.5, 0.433], ["N", 0.1667, 0.8333, 0.433], ["N", 0.0, 0.0, 0.433], ["N", 0.1667, 0.3333, 0.433], ["N", 0.3333, 0.6667, 0.433], ["N", 0.3333, 0.1667, 0.433], ["N", 0.5, 0.5, 0.433], ["N", 0.6667, 0.8333, 0.433], ["N", 0.5, 0.0, 0.433], ["N", 0.6667, 0.3333, 0.433], ["N", 0.8333, 0.6667, 0.433], ["N", 0.8333, 0.1667, 0.433], ["Ga", 0.0, 0.5, 0.3898], ["Ga", 0.1667, 0.8333, 0.3898], ["Ga", 0.0, 0.0, 0.3898], ["Ga", 0.1667, 0.3333, 0.3898], ["Ga", 0.3333, 0.6667, 0.3898], ["Ga", 0.3333, 0.1667, 0.3898], ["Ga", 0.5, 0.5, 0.3898], ["Ga", 0.6667, 0.8333, 0.3898], ["Ga", 0.5, 0.0, 0.3898], ["Ga", 0.6667, 0.3333, 0.3898], ["Ga", 0.8333, 0.6667, 0.3898], ["Ga", 0.8333, 0.1667, 0.3898], ["N", 0.1667, 0.6667, 0.3757], ["N", 0.3333, 1.0, 0.3757], ["N", 0.1667, 0.1667, 0.3757], ["N", 0.3333, 0.5, 0.3757], ["N", 0.5, 0.8333, 0.3757], ["N", 0.5, 0.3333, 0.3757], ["N", 0.6667, 0.6667, 0.3757], ["N", 0.8333, 1.0, 0.3757], ["N", 0.6667, 0.1667, 0.3757], ["N", 0.8333, 0.5, 0.3757], ["N", 0.0, 0.8333, 0.3757], ["N", 1.0, 0.3333, 0.3757], ["H", 0.3333, 1.0, 0.3532], ["H", 0.1667, 0.1667, 0.3532], ["H", 0.3333, 0.5, 0.3532], ["H", 0.5, 0.8333, 0.3532], ["H", 0.6667, 0.6667, 0.3532], ["H", 0.6667, 0.1667, 0.3532], ["H", 0.8333, 0.5, 0.3532], ["H", 0.0, 0.8333, 0.3532], ["H", 1.0, 0.3333, 0.3532], ["Ga", 0.9982, 0.5015, 0.0], ["Ga", 0.1709, 0.8334, 0.9997], ["Ga", 0.0109, 0.0029, 0.997], ["Ga", 0.1636, 0.3309, 0.0003], ["Ga", 0.3318, 0.6667, 0.0003], ["Ga", 0.3374, 0.1636, 0.9969], ["Ga", 0.4999, 0.4985, 0.9999], ["Ga", 0.6672, 0.83, 0.0008], ["Ga", 0.5014, 0.9997, 0.9994], ["Ga", 0.6672, 0.3339, 0.9999], ["Ga", 0.8361, 0.6702, 0.0012], ["Ga", 0.8366, 0.1678, 0.007], ["N", 0.1668, 0.6661, 0.0147], ["N", 0.3372, 0.9997, 0.0141], ["N", 0.1726, 0.1677, 0.0133], ["N", 0.3322, 0.499, 0.0131], ["N", 0.5019, 0.8335, 0.014], ["N", 0.4992, 0.3306, 0.0136], ["N", 0.6661, 0.6654, 0.0151], ["N", 0.8386, 0.9998, 0.013], ["N", 0.6682, 0.1676, 0.0141], ["N", 0.8315, 0.5003, 0.0143], ["N", 0.0045, 0.836, 0.0139], ["N", 0.9998, 0.3367, 0.0155], ["Ga", 0.1668, 0.6672, 0.0572], ["Ga", 0.3335, 0.0003, 0.0568], ["Ga", 0.1681, 0.1663, 0.0563], ["Ga", 0.3335, 0.5001, 0.0567], ["Ga", 0.4999, 0.8335, 0.057], ["Ga", 0.4989, 0.3323, 0.0566], ["Ga", 0.6664, 0.6658, 0.0575], ["Ga", 0.8347, 0.9982, 0.0574], ["Ga", 0.665, 0.1669, 0.0578], ["Ga", 0.8331, 0.5002, 0.0572], ["Ga", 0.0012, 0.8341, 0.0568], ["Ga", 0.0017, 0.3358, 0.0583], ["N", 0.0, 0.5, 0.0714], ["N", 0.1667, 0.8333, 0.0714], ["N", 0.0, 0.0, 0.0714], ["N", 0.1667, 0.3333, 0.0714], ["N", 0.3333, 0.6667, 0.0714], ["N", 0.3333, 0.1667, 0.0714], ["N", 0.5, 0.5, 0.0714], ["N", 0.6667, 0.8333, 0.0714], ["N", 0.5, 0.0, 0.0714], ["N", 0.6667, 0.3333, 0.0714], ["N", 0.8333, 0.6667, 0.0714], ["N", 0.8333, 0.1667, 0.0714], ["Ga", 0.0, 0.5, 0.1146], ["Ga", 0.1667, 0.8333, 0.1146], ["Ga", 0.0, 0.0, 0.1146], ["Ga", 0.1667, 0.3333, 0.1146], ["Ga", 0.3333, 0.6667, 0.1146], ["Ga", 0.3333, 0.1667, 0.1146], ["Ga", 0.5, 0.5, 0.1146], ["Ga", 0.6667, 0.8333, 0.1146], ["Ga", 0.5, 0.0, 0.1146], ["Ga", 0.6667, 0.3333, 0.1146], ["Ga", 0.8333, 0.6667, 0.1146], ["Ga", 0.8333, 0.1667, 0.1146], ["N", 0.1667, 0.6667, 0.1287], ["N", 0.3333, 1.0, 0.1287], ["N", 0.1667, 0.1667, 0.1287], ["N", 0.3333, 0.5, 0.1287], ["N", 0.5, 0.8333, 0.1287], ["N", 0.5, 0.3333, 0.1287], ["N", 0.6667, 0.6667, 0.1287], ["N", 0.8333, 1.0, 0.1287], ["N", 0.6667, 0.1667, 0.1287], ["N", 0.8333, 0.5, 0.1287], ["N", 0.0, 0.8333, 0.1287], ["N", 1.0, 0.3333, 0.1287], ["Ga", 0.1667, 0.6667, 0.1719], ["Ga", 0.3333, 1.0, 0.1719], ["Ga", 0.1667, 0.1667, 0.1719], ["Ga", 0.3333, 0.5, 0.1719], ["Ga", 0.5, 0.8333, 0.1719], ["Ga", 0.5, 0.3333, 0.1719], ["Ga", 0.6667, 0.6667, 0.1719], ["Ga", 0.8333, 1.0, 0.1719], ["Ga", 0.6667, 0.1667, 0.1719], ["Ga", 0.8333, 0.5, 0.1719], ["Ga", 0.0, 0.8333, 0.1719], ["Ga", 1.0, 0.3333, 0.1719], ["N", 0.0, 0.5, 0.186], ["N", 0.1667, 0.8333, 0.186], ["N", 0.0, 0.0, 0.186], ["N", 0.1667, 0.3333, 0.186], ["N", 0.3333, 0.6667, 0.186], ["N", 0.3333, 0.1667, 0.186], ["N", 0.5, 0.5, 0.186], ["N", 0.6667, 0.8333, 0.186], ["N", 0.5, 0.0, 0.186], ["N", 0.6667, 0.3333, 0.186], ["N", 0.8333, 0.6667, 0.186], ["N", 0.8333, 0.1667, 0.186], ["Ga", 0.0, 0.5, 0.2292], ["Ga", 0.1667, 0.8333, 0.2292], ["Ga", 0.0, 0.0, 0.2292], ["Ga", 0.1667, 0.3333, 0.2292], ["Ga", 0.3333, 0.6667, 0.2292], ["Ga", 0.3333, 0.1667, 0.2292], ["Ga", 0.5, 0.5, 0.2292], ["Ga", 0.6667, 0.8333, 0.2292], ["Ga", 0.5, 0.0, 0.2292], ["Ga", 0.6667, 0.3333, 0.2292], ["Ga", 0.8333, 0.6667, 0.2292], ["Ga", 0.8333, 0.1667, 0.2292], ["N", 0.1667, 0.6667, 0.2433], ["N", 0.3333, 1.0, 0.2433], ["N", 0.1667, 0.1667, 0.2433], ["N", 0.3333, 0.5, 0.2433], ["N", 0.5, 0.8333, 0.2433], ["N", 0.5, 0.3333, 0.2433], ["N", 0.6667, 0.6667, 0.2433], ["N", 0.8333, 1.0, 0.2433], ["N", 0.6667, 0.1667, 0.2433], ["N", 0.8333, 0.5, 0.2433], ["N", 0.0, 0.8333, 0.2433], ["N", 1.0, 0.3333, 0.2433], ["H", 0.3333, 1.0, 0.2658], ["H", 0.1667, 0.1667, 0.2658], ["H", 0.3333, 0.5, 0.2658], ["H", 0.5, 0.8333, 0.2658], ["H", 0.6667, 0.6667, 0.2658], ["H", 0.6667, 0.1667, 0.2658], ["H", 0.8333, 0.5, 0.2658], ["H", 0.0, 0.8333, 0.2658], ["H", 1.0, 0.3333, 0.2658], ["N", 0.1671, 0.8404, 0.6641], ["Zr", 0.0193, 0.6495, 0.688], ["N", 0.7393, 0.2489, 0.8984], ["O", 0.0679, 0.0129, 0.7718], ["O", 0.4474, 0.7735, 0.7199], ["O", 0.7484, 0.6713, 0.9078], ["O", 0.5159, 0.2652, 0.846], ["O", 0.4877, 0.3351, 0.7101], ["N", 0.7571, 0.963, 0.794], ["O", 0.323, 0.0322, 0.7132], ["O", 0.4665, 0.4083, 0.7924], ["O", 0.663, 0.3331, 0.9587], ["O", 0.4326, 0.4776, 0.8727], ["Zr", 0.7184, 0.3746, 0.8638], ["O", 0.5331, 0.0087, 0.9591], ["Zr", 0.5621, 0.1639, 0.9266], ["O", 0.6086, 0.7141, 0.7575], ["O", 0.651, 0.8368, 0.6629], ["Zr", 0.9931, 0.1016, 0.7375], ["O", 0.4736, 0.8254, 0.7885], ["O", 0.0931, 0.7632, 0.9071], ["Zr", 0.7506, 0.0849, 0.8822], ["O", 0.7255, 0.1749, 0.7728], ["O", 0.8251, 0.0264, 0.9221], ["Zr", 0.1371, 0.0005, 0.6826], ["Zr", 0.8584, 0.5464, 0.7911], ["Zr", 0.6821, 0.4717, 0.6897], ["O", 0.1696, 0.501, 0.8476], ["O", 0.8514, 0.6411, 0.6625], ["O", 0.0003, 0.521, 0.9606], ["O", 0.0319, 0.4803, 0.7146], ["Zr", 0.5067, 0.8232, 0.9357], ["Zr", 0.9176, 0.915, 0.8023], ["O", 0.8607, 0.6059, 0.7189], ["Er", 0.2144, 0.6823, 0.8151], ["O", 0.5777, 0.0334, 0.7234], ["O", 0.0135, 0.9022, 0.7204], ["Zr", 0.6116, 0.914, 0.7556], ["O", 0.7229, 0.8818, 0.8616], ["Zr", 0.3276, 0.3375, 0.687], ["N", 0.0252, 0.0016, 0.9549], ["Zr", 0.6371, 0.6612, 0.8695], ["O", 0.2023, 0.1847, 0.9063], ["Zr", 0.5891, 0.8698, 0.8269], ["O", 0.3302, 0.7617, 0.9049], ["O", 0.5189, 0.0122, 0.6618], ["Zr", 0.9987, 0.7237, 0.8656], ["Zr", 0.3268, 0.5877, 0.8815], ["O", 0.5286, 0.7059, 0.9033], ["Zr", 0.4703, 0.5857, 0.7871], ["O", 0.3444, 0.1326, 0.9571], ["Zr", 0.3838, 0.2621, 0.8791], ["O", 0.5636, 0.9823, 0.9056], ["O", 0.6854, 0.39, 0.7647], ["Zr", 0.0538, 0.0657, 0.8634], ["O", 0.5754, 0.0225, 0.849], ["O", 0.3147, 0.4917, 0.7101], ["O", 0.206, 0.8286, 0.8517], ["O", 0.8233, 0.68, 0.9607], ["Er", 0.0233, 0.3444, 0.6789], ["O", 0.7413, 0.3844, 0.8182], ["O", 0.3957, 0.75, 0.8486], ["O", 0.4865, 0.4989, 0.6613], ["Zr", 0.3555, 0.8676, 0.6873], ["Zr", 0.0119, 0.3938, 0.8745], ["O", 0.1984, 0.795, 0.7768], ["Zr", 0.668, 0.5058, 0.9385], ["O", 0.8458, 0.188, 0.656], ["O", 0.1837, 0.8351, 0.9591], ["O", 0.1896, 0.3433, 0.6567], ["O", 0.7888, 0.9367, 0.7287], ["Zr", 0.8405, 0.8519, 0.933], ["O", 0.7562, 0.5831, 0.8558], ["Zr", 0.8669, 0.1804, 0.803], ["O", 0.5149, 0.4965, 0.9595], ["Zr", 0.5175, 0.1843, 0.7305], ["O", 0.1867, 0.7599, 0.7185], ["O", 0.9991, 0.9258, 0.8986], ["O", 0.6492, 0.6376, 0.7053], ["O", 0.9846, 0.1052, 0.8244], ["Zr", 0.8596, 0.3307, 0.7422], ["Er", 0.2263, 0.6037, 0.7392], ["O", 0.8438, 0.246, 0.8448], ["O", 0.9817, 0.1907, 0.8836], ["O", 0.9923, 0.9963, 0.6586], ["Zr", 0.3883, 0.921, 0.874], ["O", 0.9704, 0.87, 0.8411], ["Zr", 0.4859, 0.6676, 0.6866], ["O", 0.5734, 0.6726, 0.8249], ["Zr", 0.1912, 0.9817, 0.9299], ["O", 0.9949, 0.2413, 0.7672], ["O", 0.5814, 0.365, 0.9028], ["O", 0.7222, 0.3178, 0.7111], ["Zr", 0.5391, 0.2818, 0.7982], ["O", 0.3319, 0.6886, 0.9596], ["O", 0.6515, 0.3559, 0.6563], ["O", 0.3022, 0.1673, 0.6603], ["Zr", 0.2131, 0.9473, 0.7541], ["O", 0.0109, 0.5109, 0.6576], ["N", 0.408, 0.1154, 0.7695], ["Zr", 0.0428, 0.1783, 0.9295], ["O", 0.6643, 0.8208, 0.9598], ["O", 0.8971, 0.1955, 0.7142], ["Er", 0.7106, 0.0365, 0.6854], ["O", 0.1539, 0.1822, 0.7098], ["O", 0.1008, 0.3002, 0.9626], ["Zr", 0.1461, 0.6443, 0.9335], ["O", 0.8483, 0.7255, 0.7779], ["N", 0.1545, 0.4794, 0.9076], ["O", 0.2408, 0.1577, 0.8485], ["N", 0.3755, 0.0734, 0.8997], ["O", 0.9779, 0.4867, 0.7716], ["N", 0.3465, 0.7046, 0.6632], ["Zr", 0.7997, 0.7464, 0.7334], ["O", 0.9983, 0.6328, 0.8241], ["O", 0.9268, 0.5165, 0.8785], ["O", 0.281, 0.5603, 0.7827]]}, "definitions": "The barrier for holes is the channel's valence edge less the insulator's, and that for electrons is the insulator's conduction edge less the channel's. By our own rule, the glass's valence edge passes over one filled level for every 20 anions, which in oxides usually puts it 0.2 to 0.7 eV under the highest, and with nitrogen can put it further. Its conduction edge passes over up to as many empty levels that are spread over fewer than ten atoms.", "run_times": ["r²SCAN and HSE06 on the channel's crystal in our DFT code (4 atoms): 11 s on 16 vCPUs (Intel Xeon).", "melt, quench and vibrations of the glass with PET-MAD, 6 runs (100 atoms): 1,784 to 2,529 s each on 4 vCPUs (AMD EPYC).", "r²SCAN relaxation of the glass in our DFT code, 6 runs (100 atoms): 247 to 504 s each on 16 vCPUs (AMD EPYC, Intel Xeon).", "levels of the glass in our DFT code, once with HSE06 and twice with dielectric-dependent PBE0, 6 runs (100 atoms): 262 to 524 s each on 16 vCPUs (AMD EPYC, Intel Xeon).", "melt and quench of the insulator on the channel with PET-MAD, 10 runs (285 atoms): 792 to 3,002 s each on 16 vCPUs (AMD EPYC, Intel Xeon).", "r²SCAN relaxation of the stack in our DFT code, 10 runs (375 atoms): 328 to 836 s each on 16 vCPUs (AMD EPYC, Intel Xeon)."]}